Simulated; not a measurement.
{"formula": "CaLaGe2", "space_group": "Amm2", "property": "orbital make-up of the electronic states", "method": {"name": "r²SCAN, with Löwdin's projections of the states", "program": "our DFT code", "known_error": "In our tests on 61 crystals, our DFT code and VASP agreed within 0.05 eV on a centre and 1 point on a share nine times in ten, but another choice of orbitals often changes a share by 10 to 60% of itself, and typically moves a centre by 0.1 eV, or by 0.3 for an early metal's d and 0.7 for a metal's p."}, "notes": ["Our DFT code projects the states on free atoms' orbitals, made orthogonal by Löwdin's method, and our own script averages over energy, so counts and shares are approximate."], "values": {"filled_shells": null, "shares_at_the_fermi_level_percent": null}, "structure": {"cell": {"a": 4.059, "b": 4.58, "c": 11.111}, "sites": [["Ca", "2a", 0, 0, 0], ["La", "2b", 0.5, 0, 0.2755], ["Ge", "2a", 0, 0, 0.7112], ["Ge", "2b", 0.5, 0, 0.5581]], "relaxed_in": "r²SCAN", "starting_structure": "a calculated one from the Alexandria database"}, "ground_state": {"method": "r²SCAN", "program": "our DFT code", "energy_above_hull_meV_per_atom": 44, "magnetic_order": "none"}, "notes_on_the_results": {"notes": ["A run for this analysis departs from the ground state's: a moment differs by 0.15 μB. So one of the two isn't converged, or they are in different states. For that reason its figures, which follow, don't count as the crystal's values. Filled states per atom, of the shells that this analysis covers, with their centre, and in brackets their mean energies around the 10% and the 90% mark: La 5d, 2.4 electrons at −2.11 eV (−7.07 to −0.24); La 4f, 0.1 electrons at −1.74 eV (−5.22 to −0.21); Ge 4s, 1.4 electrons at −8.52 eV (−10.44 to −5.50); Ge 4p, 3.1 electrons at −2.52 eV (−5.52 to −1.10). Energies are from the Fermi level, and states are counted down to −12 eV, or −17 for La 5d, Ge 4s and Ge 4p. A shell may have gaps between its marks, and a little weight in a distant band can pull either one far out. The d shell of La is wide enough to take in part of its neighbours' states, so its count can be too high. The f shell of La is empty in the free atom, so what is counted in it is mixed in from other states, and depends much on the projection.", "A run for this analysis departs from the ground state's: a moment differs by 0.15 μB. So one of the two isn't converged, or they are in different states. For that reason its figures, which follow, don't count as the crystal's values. States at the Fermi level, per eV and per atom of each element: Ca 3d 0.518, La 5d 1.087, La 4f 0.103, Ge 4s 0.026 and Ge 4p 0.326. So the states there are 20% Ca 3d, 42% La 5d, 4% La 4f, 2% Ge 4s, 25% Ge 4p and 8% in other orbitals. The d shells of Ca and La are wide enough to take in part of their neighbours' states, so their shares can be too high. The f shell of La is empty in the free atom, so its share depends much on the projection. All the states, of both spins, per eV and atom: 0.654 at the Fermi level. Below it they average 0.515 over 0.3 eV and 0.381 over 1.5 eV, and above it 0.633 and 0.669. Within 1.5 eV of the Fermi level, and averaged over about 0.1 eV, that density is highest (0.97) at +1.45 eV. It is lowest (0.27) at −0.95 eV."]}, "run_times": {"this_property": ["Our DFT code, r²SCAN single point with density of states, 4 runs (4 atoms, 16×16×16 k-mesh for the density of states, spin-polarised): from 70 s (9×9×9 k-mesh) to 2.0 min (13×13×13 k-mesh) on 16 vCPUs (AMD EPYC), summing to 6.2 min.", "Of these, the runs added for the analysis of the shells (methods run: r²SCAN) used 45 vCPU-minutes.", "Of these, the runs added for the analysis of the Fermi level (methods run: r²SCAN) used 53 vCPU-minutes.", "A calculation may also rest on runs that weren't added for it."]}}